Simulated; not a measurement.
{"step": "H2O* → OH* + H*", "covered_by": "Cl*, 10 in the cell, or 8.9 a nm²", "face": "Mo(110)", "about": "Part of a network of reactions for the thermal atomic layer deposition of Mo on itself. The slab was cut from the crystal at rev-vdW-DF2's lattice (a = 3.149 Å), and is 6.7 Å thick, with its lowest 50% of atoms held. In rev-vdW-DF2's tests of this slab with Cl, CO and an adatom, a finer k-mesh than the energies' moved an energy of adsorption by up to 0.03 eV (1.5%), a wider cell (where the site was the same) by 0.02 eV (0.8%), and more held layers by 0.02 eV (0.9%), where the percentages are of those energies' mean size. ", "method": "Plane-wave PAW DFT in our DFT code. rev-vdW-DF2 made the structures and vibrations, from starts that learned potentials proposed, and r²SCAN+rVV10, optB88-vdW and RPBE are single points on those structures. optB88-vdW is close kin to rev-vdW-DF2, so their agreement shows little. RPBE has no dispersion, so it binds large fragments too weakly, to the slab and to each other. A star marks what is adsorbed. Energies are electronic, with no zero-point energy unless they say so. PET-MAD ran with D3 dispersion. The slab is Mo64, with its lowest 32 atoms held, in a cell of 1.12 nm² by 22.5 Å, with a dipole correction. Its k-mesh is 2×2 shifted for structures and 3×3 for energies, which are extrapolated from a Gaussian smearing of 0.2 eV. Each energy had a search for lower electronic states. rev-vdW-DF2's also tested for a magnet, and the other methods have spin only where it found one. In a bond or a structure the slab's atoms are marked (s) and the layer's (l), and z is from the slab's highest atom under the layer alone. Atoms count as bonded within 1.22 times the sum of their covalent radii plus 0.1 Å, and hollows of different stacking aren't told apart. Wavenumbers are with the slab held still, so by the reduced mass the stretch of a bond to one of its atoms is too low, by up to about half where that atom is much the lighter. The layer is held still too, so the stretch of a heavy atom's bond to one of its light atoms can be several times too low. The layer's copies are spectators, and whatever the equation names is added to them. Every structure has that same count, which stay whole on the slab but are arranged anew, and its energy is taken against the layer alone, as its own search arranged it, which needn't be the lowest way. What is added can squeeze the spectators into the rest of a small cell, which can cost more than on a wide face at this coverage. Only a metal atom that is added, bare or in a complex, may bond to spectators, and not if one of its ligands is their like. Any other bond to one counts as another species, and so as another step. Whether such a layer would form, or last at a process's temperature, isn't tested here. Each reactant and product is at its lowest found, in a cell of its own with the whole layer.", "the_layer_alone_in_rev-vdW-DF2": {"copies_by_their_bonds": {"Cl to 3 Mo": 10}}, "search": "The learned potential PET-MAD began 18 scans and 40 guesses with the bonds half made, tried tops in 112 further arrangements of the spectators, and refined the lowest. DFT tried 3 of its lowest paths, and a lower one may exist. Moves between sites, of the spectators too, are taken to be faster than the step.", "known_errors": ["Against 15 barriers of small molecules on Ru, Rh, Ir and NiAl, derived from measurements (three are those of functionals that match molecular beams, one of them RPBE), the mean absolute error was 0.41 eV (46% of the mean size) in rev-vdW-DF2, 0.50 (55%) in r²SCAN+rVV10, 0.35 (39%) in optB88-vdW and 0.16 (18%) in RPBE. On average rev-vdW-DF2 put the 7 from the gas 0.56 eV (77%) too low, the 5 splittings on the surface 0.29 eV (31%) too low and the 3 recombinations 0.28 eV (22%) too high. In rev-vdW-DF2, 29 differences between them of over 0.2 eV (0.87 on average) were 58% off, and 86% had the right sign. So rev-vdW-DF2 missed our pass mark (0.2 eV and 25%, with differences under 50% off and 85% right in sign). RPBE met it. Trends between faces are barely tested. No measured case had a halogen, a precursor or a large ligand, or was on Mo or a silicide.", "That check is of clean faces. Among spectators only two values were checked, water's binding among O on Ru and CO's barrier to burning among O on Rh (with 0.44 of a layer, against the measured 0.5), and the mean absolute error was 0.18 eV (20% of the mean size) in rev-vdW-DF2, 0.33 (37%) in r²SCAN+rVV10, 0.18 (21%) in optB88-vdW and 0.27 (30%) in RPBE. These are too few for a pass.", "A lower arrangement may exist. A fragment that is no step's reactant has seldom had such a start.", "Of 161 random states and tops on covered faces, a search twice as long from another seed found one lower by over 0.1 eV for 29 (18%), by 1.12 eV at most, and only a higher one for 25. It found one for 1 of the 2 that had none.", "In 14 random cases with no spin in the narrower cells, VASP's r²SCAN+rVV10 gave the saddles' heights over their two ends within 0.008 eV of this program's on average (1.0% of their mean size), and 0.04 eV at worst."], "outcome": "The top is a saddle that was converged on DFT's forces, with a negative curvature along its mode. DFT relaxations from its two sides gave the structures before and after it. Those could stop at 0.05 eV/Å, so either may be a shelf and no true minimum.", "top_above_the_reactants_eV": {"covered": {"rev-vdW-DF2": 1.01, "r²SCAN+rVV10": 0.91, "optB88-vdW": 1.1, "RPBE": 1.65, "range": "0.74 eV, 63% of their mean size (0.19 eV without RPBE)"}, "clean": {"rev-vdW-DF2": 0.37, "r²SCAN+rVV10": 0.37, "optB88-vdW": 0.4, "RPBE": 0.54}}, "top_above_the_free_molecule_eV": {"covered": {"rev-vdW-DF2": 0.85, "r²SCAN+rVV10": 0.71, "optB88-vdW": 0.92, "RPBE": 1.73, "range": "1.02 eV, 97% of their mean size (0.21 eV without RPBE)", "signs": "agree"}, "clean": {"rev-vdW-DF2": -0.31, "r²SCAN+rVV10": -0.43, "optB88-vdW": -0.28, "RPBE": 0.25}}, "top_above_the_products_eV": {"covered": {"rev-vdW-DF2": 1.74, "r²SCAN+rVV10": 1.89, "optB88-vdW": 1.8, "RPBE": 1.65, "range": "0.24 eV, 14% of their mean size (0.15 eV without RPBE)"}, "clean": {"rev-vdW-DF2": 1.81, "r²SCAN+rVV10": 1.95, "optB88-vdW": 1.86, "RPBE": 1.71}}, "reaction_energy_eV": {"covered": {"rev-vdW-DF2": -0.73, "r²SCAN+rVV10": -0.98, "optB88-vdW": -0.69, "RPBE": 0.0, "range": "0.98 eV, 163% of their mean size (0.29 eV without RPBE)", "signs": "too near zero to tell"}, "clean": {"rev-vdW-DF2": -1.43, "r²SCAN+rVV10": -1.58, "optB88-vdW": -1.45, "RPBE": -1.17}}, "rise_of_the_top_from_the_clean_face_eV": {"rev-vdW-DF2": 1.16, "r²SCAN+rVV10": 1.14, "optB88-vdW": 1.2, "RPBE": 1.48, "range": "0.34 eV, 27% of their mean size (0.06 eV without RPBE)", "signs": "agree"}, "rates": {"about": "By transition-state theory, at kT/h over the highest in free energy of the top and the two sides, with no tunnelling, diffusion or count of equivalent paths. Where two fragments meet, a constant is per site, and is to be multiplied by both coverages. The adsorbate's atoms vibrate harmonically on a rigid slab, with imaginary modes and those under 50 cm⁻¹ raised to that, which understates the entropy of what is loosely bound. They leave out the layer's own vibrations and the entropy of its arrangements.", "°C": [200, 300, 400], "forward": {"rev-vdW-DF2_zero_point_change_to_the_top_eV": -0.13, "rev-vdW-DF2_prefactor_over_the_top_at_300_°C_per_s": "1.1e+10", "log10_rate_constant_per_s": {"rev-vdW-DF2": [0.7, 2.3, 3.4], "r²SCAN+rVV10": [1.7, 3.1, 4.1], "optB88-vdW": [-0.3, 1.4, 2.7], "RPBE": [-6.1, -3.4, -1.4], "range": [7.8, 6.5, 5.5], "range_without_RPBE": [2.0, 1.7, 1.4]}}, "backward": {"rev-vdW-DF2_zero_point_change_to_the_top_eV": -0.1, "rev-vdW-DF2_prefactor_over_the_top_at_300_°C_per_s": "2.8e+13", "log10_rate_constant_per_s": {"rev-vdW-DF2": [-4.1, -0.9, 1.3], "r²SCAN+rVV10": [-5.7, -2.3, 0.1], "optB88-vdW": [-4.7, -1.5, 0.8], "RPBE": [-3.2, -0.2, 1.9], "range": [2.5, 2.1, 1.8], "range_without_RPBE": [1.6, 1.4, 1.2]}}, "from_the_gas": {"about": "Of an ideal gas that is trapped at every collision, and then either leaves or takes this step, on 15 sites a nm². It assumes a free way to where the path begins, which may be a ready hole in the layer, so the real chance may be orders of magnitude lower.", "collisions_per_site_and_s_at_10_Pa": [19000.0, 17000.0, 16000.0], "log10_chance_per_collision_if_the_way_in_is_free": {"rev-vdW-DF2": [-11.3, -9.8, -8.8], "r²SCAN+rVV10": [-9.8, -8.6, -7.7], "optB88-vdW": [-11.9, -10.4, -9.2], "RPBE": [-20.7, -17.6, -15.3], "range": [10.9, 9.0, 7.6], "range_without_RPBE": [2.1, 1.8, 1.5]}}}, "in_rev-vdW-DF2": {"apart": {"H2O*": "it lies clear of the slab", "H*": "H to 3 Mo", "OH*": "O to 3 Mo"}, "along_the_path": {"before": {"eV_against_the_top_on_the_structures_mesh": -0.58, "parting_O1–H3_Å": 0.98, "bonded": "it lies clear of the slab"}, "top": {"eV_against_the_top_on_the_structures_mesh": 0.0, "parting_O1–H3_Å": 1.28, "bonded": "O to 1 Mo; H to 1 Mo"}, "after": {"eV_against_the_top_on_the_structures_mesh": -0.81, "parting_O1–H3_Å": 1.96, "bonded": "O to 2 Mo; H to 3 Mo"}}, "at_the_top": {"bonds_to_the_slab_Å": {"O1–Mo(s)": [2.23], "H3–Mo(s)": [2.12]}, "own_bonds_Å": {"O1–H2": 0.98}, "bader_charge_e": -0.44, "bader_charges_e": {"O1": -1.09, "H2": 0.55, "H3": 0.09}, "work_function_eV": {"the_layer_alone": 4.63, "with_it": 4.49}, "wavenumbers_cm-1": "1255i 206 266 337 464 650 950 1117 3521", "to_the_nearest_spectators_Å": ["H2–Cl(l) 2.38", "O1–Cl(l) 2.88", "H3–Cl(l) 2.93"], "structure_Å": "O1 0.00 0.00 1.71; H2 0.40 0.61 2.37; H3 0.85 -0.67 1.03; Mo(s) -1.23 0.84 0.06; Mo(s) 1.41 0.80 -0.38; Cl(l) 2.07 2.19 1.75; Cl(l) -2.88 -0.02 1.75; Cl(l) 3.69 -0.85 1.70"}}, "notes": ["H2O* is bound differently on the clean face (O to 1 Mo), so the two faces' values are of unlike states."], "run_times": ["a search for a fragment's layers with the learned potential PET-MAD (80 atoms): 1,005 s on 16 vCPUs (AMD EPYC).", "anneals by molecular dynamics, and relaxations with a learned potential, and not DFT (74 atoms): 76 s on one shared H100.", "relaxations with a learned potential, and not DFT (74 atoms): 2 s on one shared H100.", "rev-vdW-DF2 relaxation of a slab in our DFT code, 5 runs (74 atoms): 46 to 83 s each on 16 vCPUs (AMD EPYC).", "rev-vdW-DF2 single point on a slab in our DFT code, with a search for lower electronic states, 3 runs (74 to 77 atoms): 24 to 694 s each on 16 vCPUs (AMD EPYC).", "a search for a fragment's poses with the learned potential PET-MAD (67 atoms): 46 s on 16 vCPUs (AMD EPYC).", "a search for a step's saddles with the learned potential PET-MAD, 2 runs (67 to 77 atoms): 572 to 1,755 s each on 16 vCPUs (AMD EPYC).", "a search for a fragment's poses among spectators with the learned potential PET-MAD (77 atoms): 339 s on 16 vCPUs (AMD EPYC).", "rev-vdW-DF2 search for a saddle and its ends in our DFT code, with the learned potential PET-MAD choosing the steps (77 atoms): 1,854 s on 16 vCPUs (AMD EPYC).", "r²SCAN+rVV10 single point on a slab in our DFT code, with a search for lower electronic states, 2 runs (74 to 77 atoms): 142 to 265 s each on 16 vCPUs (AMD EPYC, Intel Xeon).", "optB88-vdW single point on a slab in our DFT code, with a search for lower electronic states, 2 runs (74 to 77 atoms): 40 to 145 s each on 16 vCPUs (AMD EPYC, Intel Xeon).", "RPBE single point on a slab in our DFT code, with a search for lower electronic states, 2 runs (74 to 77 atoms): 28 to 166 s each on 16 vCPUs (AMD EPYC).", "rev-vdW-DF2 force constants of an adsorbate by finite differences in our DFT code (77 atoms): 370 s on 16 vCPUs (Intel Xeon)."]}